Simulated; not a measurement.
{"film": "amorphous In–Ga oxide (In:Ga = 2:1)", "defect": "one added H", "method": "Plane-wave PAW DFT in VASP 6.6.1, with the potentials In_d, Ga_d_GW, Zn, O and H, at 450 eV, in a periodic amorphous cell of about 72 metal atoms, made self-consistent at the one k-point (¼, ¼, ¼). Each run begins with a rough one in PBEsol, which in a charged cell gives a BRMIX warning, as it starts from neutral atoms. Every run is a single point at a structure that r²SCAN relaxed in our DFT code, in a cell that a learned potential had quenched. A defect's structure is a minimum from a search about one site. It needn't be the lowest there, nor its charge the stable one. The cell has one defect for about 100 O, and a uniform background cancels any charge. Its O are matched to the perfect film's by the least movement, which also names any vacant site, and a distance from the defect is from the nearest of that site and its H. r²SCAN and LAK are meta-GGAs, and HSE06 is a screened hybrid. A shift is a core electron's binding energy, as XPS sees it, less its element's mean in the perfect cell. An initial-state shift has no hole, and is that of the depth of r²SCAN's 1s level, for the metals too. A shift with the hole comes from the cost in total energy of taking an electron from one atom's O 1s, In 3d, Ga 2p or Zn 2p shell and out of the cell, while the valence electrons relax, without spin, and the atoms and the other core electrons are held. That cost less the 1s level's depth is set against its mean over eight O, or two atoms of that metal, drawn at random from the perfect cell, and the difference is added to the initial-state shift. A defect's cell is aligned with the perfect one on the levels of the half of the atoms that lie furthest from the defect. The atoms described are any hydroxyl's O, the nearest metal to any H on metal and, where electrons are trapped, the nearby metal or pair of metals whose spheres gain most s electrons in r²SCAN. Beside an H, those must also match the metals that hold the electrons in our DFT code. If that leaves no O or no metal, the most changed one is added, which is that within 4 Å whose 1s level the defect moves most, up or down. In, Ga and Zn count as bonded to O within 2.65, 2.35 and 2.5 Å, and to H within 2.45, 2.2 and 2.25, and H to O within 1.3.", "film's_making": "The film is modelled by 8 cubic, periodic and stoichiometric cells of 180 atoms, with no surface and no hydrogen of their own. A learned potential cooled each from a melt, at 10 K/ps from 1,900 to 700 K, at no pressure. r²SCAN relaxed the cells to zero pressure, though a cube keeps a shear stress of about 1 GPa, and aged them: it put a vacancy (neutral, and +2) or a proton at each O, or a hydride beside each metal atom, relaxed, undid that and relaxed again, and kept any form that was over 0.04 eV lower with no O–O or metal–metal bond. A wider search can still find lower ones. A sputtered or ALD film isn't made so, and its structure may differ.", "known_errors": "An initial-state shift can have the wrong sign beside a defect: in our first 450 or so defects, r²SCAN's hole added 0.4 to 1.0 eV at a hydroxyl, and took 0.3 to 1.0 eV from a metal with trapped electrons, 0.2 ± 0.1 from a hydride's metal and 0.1 ± 0.2 from an O beside a vacancy. Beside a charged defect that was alone, with no free carriers, the shifts would be roughly 0.2 eV higher for each positive charge and lower for each negative one, which can be 100% of them, and that isn't added. The few drawn atoms leave the zero of the shifts with a hole unsure by about 0.04 eV, or 8% of a shift of 0.5 eV. In five defects' cells, a cutoff of 600 eV or four k-points moved r²SCAN's shifts by at most 0.01 eV, or 2% of their mean size. Between gases, such shifts were within about 5% of those of PySCF with all electrons, though each metal had only two or three gases. No larger cell was tried, and no second code has repeated a film.", "lab_check": "Against hydroxyls' measured O 1s shifts in eight crystalline hydroxides and oxyhydroxides, r²SCAN's were 14% (0.16 eV) off on average, mostly too small, which passes our bar of 25%. LAK's and HSE06's were 12% off. In amorphous InGaZnO₄, ZnGa₂O₄ and ZnAl₂O₄, seven separations of O 1s from a metal's line, less the same in that metal's own oxide, were 92% (0.23 eV) off in r²SCAN, which misses that bar, though the sources themselves scatter by 0.1 to 0.3 eV. The shifts of metal–metal bonds in GaSe and InSe had the right sign and were 33% too small, but are too few for a test. No shift at a vacancy or a hydride was checked.", "series": "XPS shifts: added H atoms in amorphous In–Ga oxide (In:Ga = 2:1)", "cell": {"name": "cell 5, site 170", "atoms_with_no_defect": "In48 Ga24 O108", "side_Å": 13.2, "film's_density_g/cm³": 6.44}, "charge": "+1", "hydrogen_is": "a hydroxyl", "atoms_within_4_Å_of_the_defect_or_described_below,_by_their_numbers_in_this_cell,_xyz_in_Å": "H 180: 0.00 0.00 0.00; O 119: 0.59 -0.42 -0.68; O 95: -0.40 0.80 1.49; Ga 70: 2.14 0.61 -0.19; O 178: -2.22 0.40 -0.86; Ga 50: 0.49 -2.41 0.16; O 109: 0.64 -1.70 1.85; In 3: -1.14 -1.06 -2.16; O 151: -1.25 -2.39 -0.55; In 38: -2.47 0.34 1.21; Ga 68: 0.83 -0.05 2.72; O 163: 1.58 2.32 -0.54; O 170: 2.40 0.36 1.67; In 21: 0.07 2.78 0.98; O 139: 1.84 -2.86 -1.10; O 153: -2.60 -1.50 2.17; O 91: 3.59 -0.08 -1.07; In 44: -2.60 2.33 -1.60; O 83: -1.16 3.68 -0.48", "about_this_form": ["A wider search in r²SCAN has since found a lower form at this site and charge."], "atoms": [{"line": "O 1s of atom 119", "is": "a hydroxyl's O", "neighbours_(and_how_many_O_each_metal_has)": "Ga at 1.92 Å (4 O), Ga at 2.17 Å (5 O), In at 2.37 Å (6 O); H at 0.994 Å", "from_the_defect_Å": 0.99, "in_the_perfect_film": "Ga at 1.82 Å (4 O), Ga at 1.94 Å (5 O), In at 2.16 Å (6 O)", "moved_from_there_Å": 0.24, "initial-state_shift_in_r²SCAN_eV": 0.97, "of_which_the_change_from_the_perfect_film_eV": 1.48, "shift_with_the_hole_eV": {"r²SCAN": 1.64, "LAK": 1.77, "HSE06": 1.65}}, {"line": "Ga 2p of atom 70", "is": "the most changed metal within 4 Å", "neighbours": "O at 1.83, 1.83, 1.90 and 1.92 Å; nearest metal In at 3.22 Å", "from_the_defect_Å": 2.23, "in_the_perfect_film": "O at 1.82, 1.85, 1.87 and 1.94 Å; nearest metal Ga at 3.16 Å", "moved_from_there_Å": 0.24, "initial-state_shift_in_r²SCAN_eV": 0.26, "of_which_the_change_from_the_perfect_film_eV": 0.37, "shift_with_the_hole_eV": {"r²SCAN": 0.27, "LAK": 0.29, "HSE06": 0.27}}], "other_atoms_within_4_Å": {"columns": "the atom (and its neighbours), its distance from the defect in Å, its initial-state shift in r²SCAN, and the change in that from the perfect film, in eV", "rows": ["O 95 (In2Ga, was In3Ga) 1.74 0.05 0.15", "O 178 (In4) 2.41 0.21 0.04", "Ga 50 (5 O) 2.47 -0.04 0.33", "O 109 (InGa2) 2.60 -0.50 0.15", "In 3 (6 O) 2.66 -0.15 0.33", "O 151 (In2Ga) 2.76 -0.53 0.19", "In 38 (5 O) 2.77 -0.14 0.09", "Ga 68 (5 O) 2.84 0.15 0.10", "O 163 (In2Ga) 2.86 -0.01 -0.05", "O 170 (InGa2) 2.95 0.42 0.14", "In 21 (5 O) 2.95 -0.05 0.03", "O 139 (In3Ga) 3.58 0.30 0.19", "O 153 (In4) 3.70 0.17 -0.03", "O 91 (In2Ga) 3.75 0.30 0.16", "In 44 (6 O) 3.84 -0.28 0.04", "O 83 (In3Ga) 3.89 0.22 0.05"]}, "initial-state_shifts_in_r²SCAN_of_the_cell's_107_O_other_than_a_hydroxyl's": {"mean_change_from_the_perfect_film_of_the_10_within_4_Å_eV": 0.1, "greatest_eV": {"here": 0.92, "at_the_same_sites_in_the_perfect_film": 0.94}, "number_over_+0.8_eV": {"here": 5, "at_the_same_sites_in_the_perfect_film": 5}}, "rough_addition_to_the_shifts_beside_the_defect_if_it_were_alone,_with_no_background_or_free_carriers,_as_a_point_charge_in_the_film's_calculated_static_permittivity_eV": 0.17, "mean_seconds_for_one_hole_on_16_vCPUs,_with_the_last_two_starting_from_r²SCAN's_orbitals": {"the start in PBEsol": 258, "r²SCAN": 423, "LAK": 598, "HSE06": 2452}, "run_times": ["r²SCAN ground state, with core levels and field gradients, in VASP, 2 runs (180 to 181 atoms): 571 to 672 s each on 16 vCPUs (AMD EPYC, Intel Xeon).", "single points with a core hole in r²SCAN, then LAK, then HSE06, in VASP, 2 runs (181 atoms): 3,290 to 4,179 s each on 16 vCPUs (AMD EPYC).", "LAK ground state, with core levels and field gradients, in VASP (181 atoms): 882 s on 16 vCPUs (Intel Xeon).", "HSE06 ground state, with core levels and field gradients, in VASP (181 atoms): 3,576 s on 16 vCPUs (AMD EPYC)."]}